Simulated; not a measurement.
{"formula": "Mg14ZnSb", "space_group": "P-6m2", "property": "optical response and colour of a metal", "method": {"name": "r²SCAN", "program": "dft", "known_error": "In our tests on 21 metals, its reflectance near 633 nm missed the measured one by 4 percentage points in the median, but by 19 to 28 in copper, TiN and AuAl₂, and in an earlier test by 38 in VN."}, "notes": ["The spectrum is that of independent particles, without local fields or spin–orbit coupling. The free electrons' damping isn't calculated, but taken as 0.1 eV. The transitions between bands are smeared by 0.1 eV, and their lifetimes, which would smooth peaks and dips, are left out.", "A reflectance is a flat surface's at normal incidence, and the colour is that of its mirror reflection in daylight. They and ε are means over polarisations. The film is free-standing and has that mean ε, and the sunlight is AM1.5G. The sphere is far smaller than the wavelength, and a value for a range is a mean over photon energy.", "The lowest plasmon is taken as the first energy at which ε₁ rises through zero with an ε₂ under 2, or under 5 if that zero is sharp. The strongest peak of energy loss can lie far higher. Over 8 eV ε₁ often grazes zero, so the plasmon can be many eV wide, and another zero could have counted. Its energy hasn't been tested against measurement."], "caution": "The crystal's structure or ground state is in some doubt; see the notes after the results.", "structure": {"cell": {"a": 6.289, "c": 10.243}, "sites": [["Mg", "2g", 0, 0, 0.2507], ["Mg", "3j", 0.8344, 0.1656, 0], ["Mg", "3k", 0.8334, 0.1666, 0.5], ["Mg", "6n", 0.4995, 0.5005, 0.2435], ["Zn", "1c", "1/3", "2/3", 0], ["Sb", "1d", "1/3", "2/3", 0.5]], "relaxed_in": "r²SCAN", "starting_structure": "a calculated one from the Alexandria database"}, "values": {"unscreened_plasma_energy_of_free_electrons_eV": 4.63, "least_unscreened_plasma_energy_over_polarisations_eV": 4.28, "polarisation_of_plasmon_and_onset": "along c", "lowest_plasmon_eV": 11.52, "interband_onset_eV": null, "reflectance_percent": {"450 nm": 86, "550 nm": 85, "633 nm": 85, "650 nm": 85}, "permittivity_at_633_nm": {"ε1": -32, "ε2": 19}, "interband_ε2": {"0.5 eV": 182, "0.75 eV": 117, "1 eV": 81, "1.25 eV": 55, "1.5 eV": 36, "2 eV": 17, "3 eV": 4.6, "5 eV": 0.98}, "plasmonic_quality_−ε1/ε2_at_633_nm": 1.7, "colour_CIELAB": {"L*": 94, "a*": 0, "b*": 0, "C*": 0}, "sunlight_absorbed_by_an_opaque_piece_percent": 16, "daylight_through_a_10_nm_film_percent": 18, "width_of_hyperbolic_range_eV": 0.0, "absorption_of_a_small_sphere_in_water_um2_per_um3": {"400 to 700 nm": 6.2, "700 to 1350 nm": 1.7}, "mean_interband_ε2_from_800_to_2500_nm": 87}, "ground_state": {"method": "r²SCAN", "program": "dft", "energy_above_hull_meV_per_atom": 68, "magnetic_order": "none"}, "notes_on_the_results": {"notes": ["The free electrons' plasma energy is 4.63 eV (4.3 across c and 5.3 along c). The plasmon is given for light polarised along c, where the crystal conducts best. With the transitions between bands, the lowest plasmon lies at 11.52 eV, where that polarisation's ε₁ rises through zero and ε₂, with the free electrons' part, is 0.12.", "For light polarised along c, the ε₂ of the transitions between bands is already over 1 at 0.3 eV, the lowest energy that is looked at, so no onset is given. A clear window, in which it stays under 1 just above the plasmon, is looked for only where the plasmon lies under 5 eV.", "At 633 nm, depending on the polarisation, it reflects 84% across c and 88% along c, a contrast of 4 points.", "The absorption of a small sphere of it in water has no strong, clear peak between 0.5 and 5 eV, but rises to 242 μm² per μm³ by 5 eV. The sphere's plasmon needs ε₁ near −3.5 and a small ε₂.", "The remaining notes are on the crystal's structure and ground state.", "Learned potentials relaxed some other structures of this formula and put them higher, and DFT didn't calculate them, so one may still be lower."]}, "run_times": {"this_property": ["r²SCAN single point with independent-particle optics (16 atoms, 245 k-points, 188 bands, k·p interpolation between the k-points): 2.1 min on 4 vCPUs (AMD EPYC)."]}}